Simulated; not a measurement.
{"formula": "C11H13ON4Cl", "space_group": "P1", "property": "Bader charges", "method": {"name": "r²SCAN+rVV10, with Bader's analysis of the density", "program": "our DFT code", "known_error": "In our tests on over 100 crystals, our DFT code's and VASP's mean charges of an element differed by 0.01 e in the median, and by about 0.3 e at most, in perchlorates, where our DFT code's match a calculation with all the electrons."}, "notes": ["Sites are numbered by element in the order of the structure's list, and are given only where an element's atoms differ by 0.05 e or more.", "A Bader charge is not an oxidation state: in a salt it's usually smaller, and in an alloy it also counts how the atoms share the space.", "Our own script averages the atoms' charges, and gives any maximum of the density on a bond between two like atoms of a non-metal or metalloid to those atoms.", "The remaining notes are on the crystal's structure and ground state.", "In a crystal of molecules, the gap in r²SCAN+rVV10 was typically 35 to 45% narrower than by G₀W₀ in our tests."], "values": {"mean_charges_e": {"C": 0.23, "H": 0.13, "O": -1.2, "N": -0.7, "Cl": -0.26}, "charges_of_unlike_sites_e": {"C1": 0.36, "C2": 0.02, "C3": 0.02, "C4": 0.01, "C5": 0.34, "C6": 0.02, "C7": 0.34, "C8": 0.54, "C9": 0.39, "C10": 0.47, "C11": 0.03, "H1": 0.07, "H2": 0.39, "H3": 0.05, "H4": 0.1, "H5": 0.02, "H6": 0.01, "H7": 0.09, "H8": 0.02, "H9": 0.01, "H10": 0.16, "H11": 0.61, "H12": 0.07, "H13": 0.12, "N1": -1.1, "N2": -0.92, "N3": -0.11, "N4": -0.65}, "mean_basin_volumes_Å3": {"C": 9.3, "H": 5.8, "O": 16.0, "N": 12.3, "Cl": 31.2}}, "structure": {"cell": {"a": 4.467, "b": 5.232, "c": 11.937, "alpha": 97.33, "beta": 92.77, "gamma": 94.1}, "sites": [["C", "1a", 0, 0, 0], ["C", "1a", -0.0124, 0.2529, 0.5761], ["C", "1a", 0.1362, 0.8778, 0.458], ["C", "1a", 0.1664, 0.1927, 0.6658], ["C", "1a", 0.2992, 0.8289, 0.143], ["C", "1a", 0.3171, 0.8191, 0.5474], ["C", "1a", 0.3342, -0.0216, 0.6507], ["C", "1a", 0.4352, 0.586, 0.1714], ["C", "1a", 0.6215, 0.0753, 0.838], ["C", "1a", 0.8174, 0.9325, 0.8913], ["C", "1a", 0.9782, 0.0976, 0.4726], ["H", "1a", 0.1226, 0.7547, 0.3776], ["H", "1a", 0.1965, 0.6591, 0.9828], ["H", "1a", 0.1975, 0.1303, 0.9884], ["H", "1a", 0.1711, 0.3162, 0.7459], ["H", "1a", 0.1774, 0.9148, 0.214], ["H", "1a", 0.2574, 0.4457, 0.191], ["H", "1a", 0.4468, 0.6519, 0.5366], ["H", "1a", 0.4789, 0.9741, 0.1287], ["H", "1a", 0.5887, 0.6351, 0.247], ["H", "1a", 0.5563, 0.2683, 0.8605], ["H", "1a", 0.7687, 0.5764, 0.0677], ["H", "1a", 0.8688, 0.1086, 0.0619], ["H", "1a", 0.8573, 0.4196, 0.5884], ["O", "1a", 0.5828, 0.465, 0.0789], ["N", "1a", 0.0902, 0.7667, 0.0437], ["N", "1a", 0.529, 0.9237, 0.7401], ["N", "1a", 0.6603, 0.6985, 0.7326], ["N", "1a", 0.835, 0.7045, 0.824], ["Cl", "1a", 0.7688, 0.1856, 0.3588]], "relaxed_in": "r²SCAN+rVV10", "starting_structure": "a measured one from the Crystallography Open Database"}, "ground_state": {"method": "r²SCAN+rVV10", "program": "our DFT code", "energy_above_hull_meV_per_atom": 285, "magnetic_order": "none"}, "notes_on_the_results": {"notes": ["The remaining notes are on the crystal's structure and ground state.", "Its volume ends 7% smaller than in the measured structure from which it began. The calculation leaves out thermal and zero-point expansion."]}, "run_times": {"this_property": ["Our DFT code, r²SCAN+rVV10 single point with Bader charges (30 atoms, 168 k-points): 28 s on 16 vCPUs (AMD EPYC)."]}}